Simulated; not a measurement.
{"formula": "Y6Bi5Se", "space_group": "C2/m", "property": "surface energy and work function", "of": {"face": "(1 0 -1)", "termination": "Y6Bi5Se, with Y6Bi5Se at 3.10 Å beneath it as cut"}, "method": {"name": "r²SCAN+rVV10 on a slab", "program": "dft", "known_error": "In our r²SCAN tests, work functions were 0.2 eV too low on average and up to 0.7 (37 faces of 16 crystals), and five elements' mean surface energies within 21% of measurement; compounds' are untested."}, "notes": ["The surface stress is rough: in our test on one face of a metal, it went from 0.8 to 1.9 N/m with the mesh and the thickness.", "The cut breaks 8.6 Y–Bi (3.10 to 3.15 Å) and 1.7 Y–Se (3.06 Å) bonds per nm², for the two new faces together.", "The slab is bare and stoichiometric. A learned potential (PET-OMat) chose its cut and starting positions, from which r²SCAN+rVV10 relaxed it. A reconstruction may have been missed, and no other thickness was tried.", "The values leave out spin–orbit coupling."], "structure": {"cell": {"a": 7.605, "b": 13.168, "c": 7.603, "beta": 109.45}, "sites": [["Y", "4i", 0.2574, 0, 0.7498], ["Y", "8j", 0.2441, 0.3372, 0.7447], ["Bi", "2a", 0, 0, 0], ["Bi", "4g", 0, 0.3301, 0], ["Bi", "4h", 0, 0.166, 0.5], ["Se", "2d", 0, 0.5, 0.5]], "relaxed_in": "r²SCAN+rVV10", "starting_structure": "a calculated one from the Alexandria database", "slab": {"atoms": 48, "thickness_A": 12.4, "surface_cell": {"a": 8.78, "b": 13.17, "gamma": 90.0}}}, "values": {"surface_energy_J_per_m2": 0.66, "work_function_eV": 3.61, "tensile_surface_stress_averaged_over_directions_N_per_m": 1.3, "outer_atoms_move_out_from_slab_middle_A": {"Y": -0.18, "Bi": 0.22, "Se": -0.11}}, "ground_state": {"method": "r²SCAN+rVV10", "program": "dft", "energy_above_hull_meV_per_atom": 5, "magnetic_order": "none"}, "run_times": {"this_property": ["The learned potential PET-OMat, first guess at the structure, which DFT may not use (12 atoms): 7 s on 4 vCPUs (Intel Xeon).", "The learned potential PET-OMat, screening and relaxations of candidate slabs, 3 runs (at most 112 atoms): from 23 s (1 face) to 2.9 min (17 faces) on 16 vCPUs (Intel Xeon), summing to 3.7 min.", "r²SCAN+rVV10 relaxation in a fixed cell, 3 runs (cell with vacuum, 4 steps): from 55 s (48 atoms, 12 k-points) to 86 s (48 atoms, 15 k-points) on 16 vCPUs, summing to 3.6 min.", "r²SCAN+rVV10 single point, 6 runs: from 38 s (24 atoms, 64 k-points, cell with vacuum) to 3.0 min (48 atoms, 35 k-points, cell with vacuum) on 16 vCPUs, summing to 7.9 min.", "Together these used 4.1 vCPU-hours.", "These runs were for 3 cuts of its faces together."]}}